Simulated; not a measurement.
{"formula": "ZnNiF5", "space_group": "C2/c", "property": "relaxed structure and formation energy", "method": {"name": "r²SCAN+U (U = 2.4 eV on Ni)", "program": "dft", "known_error": "On oxides and halides with a U in our tests, it missed measured formation enthalpies by 0.03 eV per atom and volumes by 1% on average. Its competing phases and elements may have used any of our builds. Put on one zero, their energies agreed within 0.13 meV per atom in nine of ten, but about one magnetic run in fifty ended in another state."}, "notes": ["The hull is built from a list of measured and predicted phases of these elements, in the same method. Most of those were relaxed by a learned potential and then loosely by DFT, which in a few left the potential's cell as it was.", "The energies of the metals with a U, and of O₂, F₂ and Cl₂, each have a shift that is fitted to measured formation enthalpies.", "In our tests on fluorides of Cr and Co, the method favoured the metal's higher valence by about 0.2 eV per metal atom, which bears on the energy above the hull.", "A label such as F1 counts that element's sites, in the structure's order.", "The formation energy is relative to hcp Zn, Ni's fitted energy and F₂'s fitted energy.", "The relaxed crystal is itself among the listed phases, one from the Materials Project.", "Its gap is called direct or indirect in the zone of the magnetic cell, which is twice as large as the crystal's primitive cell and folds its bands.", "In our tests on five chlorides and bromides, the gap in r²SCAN with a U was up to 1.5 eV too narrow. We have tested no fluoride, whose gap may be several eV too narrow.", "r²SCAN+U can choose the wrong magnetic order, or give one to a crystal that really has none."], "caution": "Some of these results are doubtful; see the notes after them.", "values": {"formation_energy_eV_per_atom": -2.143, "energy_above_hull_meV_per_atom": 31, "band_gap_eV": 1.28, "gap_is_direct": false, "least_direct_gap_eV": 1.41, "density_g_per_cm3": 4.47, "volume_Å3_per_atom": 11.63, "magnetic_order": "antiferromagnetic", "kind_of_order_is_decided_in_this_method": true, "net_moment_μB_per_formula_unit": 0.0, "dimensions_of_bonding": 3, "is_polar": false, "nearest_neighbours_Å": {"Ni–F": 1.8, "Zn–F": 1.95}, "neighbours": {"Zn": "7 F (5 at 1.95 to 2.01 and 2 at 2.53 Å) [distorted ZnF₇ pentagonal bipyramid]", "Ni": "6 F (2 at 1.80, 2 at 1.82 and 2 at 2.01 Å) [NiF₆ octahedron, uneven bonds, angles 83 to 97°]", "F1": "1 Zn at 2.01 Å and 2 Ni at 2.01 Å", "F2": "1 Ni at 1.82 Å and 2 Zn at 2.00 and 2.53 Å", "F3": "1 Ni at 1.80 Å and 1 Zn at 1.95 Å (Ni–F–Zn 165°)"}, "shortest_distances_of_other_pairs_Å": {"Zn–Ni": 3.31, "Ni–Ni": 3.75, "Zn–Zn": 3.77}, "lowest_mixture_of_other_formulas": [{"formula": "ZnNiF6", "space_group": "R-3", "share_of_atoms": 0.571, "formation_energy_eV_per_atom": -1.962, "structure_is_from": "the Materials Project"}, {"formula": "NiF2", "space_group": "P4_2/mnm", "share_of_atoms": 0.214, "formation_energy_eV_per_atom": -2.309, "structure_is_from": "the Materials Project"}, {"formula": "ZnF2", "space_group": "P4_2/mnm", "share_of_atoms": 0.214, "formation_energy_eV_per_atom": -2.605, "structure_is_from": "the Materials Project"}], "energy_above_that_mixture_meV_per_atom": 31}, "structure": {"cell": {"a": 8.379, "b": 5.846, "c": 7.504, "beta": 117.64}, "sites": [["Zn", "4e", 0, 0.4667, 0.25], ["Ni", "4a", 0, 0, 0], ["F", "4e", 0, 0.123, 0.25], ["F", "8f", 0.0352, 0.2993, 0.9596], ["F", "8f", 0.239, 0.0482, 0.64]], "relaxed_in": "r²SCAN+U (U = 2.4 eV on Ni)", "before_relaxation": {"source": "a calculated one from the Materials Project", "space_group": "C2/c", "cell": {"a": 8.486, "b": 5.946, "c": 7.603, "beta": 117.12}, "sites": [["Zn", "4e", 0, 0.461, 0.25], ["Ni", "4a", 0, 0, 0], ["F", "4e", 0, 0.1153, 0.25], ["F", "8f", 0.0136, 0.3021, 0.9576], ["F", "8f", 0.2409, 0.0216, 0.6277]]}}, "notes_on_the_results": {"notes": ["DFT reaches this structure both by itself and after a learned potential has taken the relaxation's first steps. No distortion of lower symmetry was looked for, except any that an order of spins or orbitals brings, so the crystal may be unstable against one.", "In a separate calculation of its elastic constants at 0 K, a strain lowered the structure's energy, so it came out mechanically unstable. These values are for it undistorted.", "Through its 7 F, Zn shares edges with 2 Zn and 2 Ni, and corners with 4 Ni. Through its 6 F, Ni shares edges with 2 Zn, and corners with 4 Zn and 2 Ni (Ni–F–Ni 138°).", "Another structure of this formula, one from the Materials Project in space group P2_1/c, lies 2 meV per atom above the crystal, which counts as a tie, and its volume is about 2% smaller.", "Occupations of the d shells' natural orbitals, out of 1 for each spin, with U = 2.4 eV on Ni: Ni, majority 1.00 × 3, 0.99, 0.50 and minority 1.00 × 3, 0.29, 0.18.", "The electrons with a U may settle in several states, and this is the lowest that a search found in this cell."]}, "run_times": {"relaxation_and_ground_state": ["r²SCAN+U single point, 8 runs: from 8 s (14 atoms, 128 k-points, light settings) to 22 s (14 atoms, 60 k-points, spin-polarised) on 4 vCPUs (AMD EPYC), summing to 2.1 min.", "r²SCAN+U single point, 15 runs (spin-polarised): from 7 s (14 atoms, 128 k-points, light settings) to 37 s (56 atoms, 32 k-points, light settings) on 16 vCPUs (AMD EPYC), summing to 4.8 min.", "r²SCAN+U search for the lowest filling of the orbitals, 4 runs (spin-polarised, light settings): from 24 s (28 atoms, 8 k-points) to 3.7 min (14 atoms, 16 k-points) on 4 vCPUs (AMD EPYC), summing to 9.1 min.", "r²SCAN+U relaxation, 3 runs (spin-polarised): from 16 s (14 atoms, 60 k-points, 6 steps) to 20 s (14 atoms, 128 k-points, 7 steps) on 16 vCPUs (AMD EPYC), summing to 55 s.", "r²SCAN+U single point with band energies, 3 runs (28 atoms, 144 k-points, spin-polarised): from 27 s (bands at 15 k-points) to 59 s (bands at 85 k-points) on 16 vCPUs (AMD EPYC), summing to 2.1 min.", "Together these used 2.9 vCPU-hours."]}}